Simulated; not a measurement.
{"formula": "SrPd2In3", "space_group": "Cmcm", "property": "relaxed structure and formation energy", "method": {"name": "r²SCAN", "program": "dft", "known_error": "On alloys and other crystals with few anions or none in our tests, it missed measured formation enthalpies by 0.05 eV per atom and volumes by 1.5% on average. Its competing phases and elements may have used any of our builds. Put on one zero, their energies agreed within 0.13 meV per atom in nine of ten, but about one magnetic run in fifty ended in another state."}, "notes": ["The hull is built from a list of measured and predicted phases of these elements, in the same method. Most of those were relaxed by a learned potential and then loosely by DFT, which in a few left the potential's cell as it was.", "In our tests the cohesive energies of 22 transition metals missed by 0.4 eV per atom on average, and a compound carries its elements' errors in proportion.", "The states at the Fermi level are averaged over about 0.1 eV.", "A label such as In1 counts that element's sites, in the structure's order.", "The formation energy is relative to fcc Sr (ferromagnetic in r²SCAN, unlike the real metal; the moments lower that metal by about 8 meV per Sr atom), fcc Pd (ferromagnetic in r²SCAN, unlike the real metal; the moments lower that metal by about 10 meV per Pd atom) and tetragonal In."], "values": {"formation_energy_eV_per_atom": -0.614, "energy_above_hull_meV_per_atom": 48, "cohesive_energy_eV_per_atom": 3.48, "band_gap_eV": 0.0, "states_at_fermi_level_per_eV_per_atom": 0.43, "unenhanced_sommerfeld_coefficient_mJ_per_K2_per_mol_of_atoms": 1.02, "density_g_per_cm3": 7.78, "volume_Å3_per_atom": 22.95, "magnetic_order": "none", "dimensions_of_bonding": 3, "is_polar": false, "nearest_neighbours_Å": {"Pd–In": 2.69, "Sr–In": 3.43}, "neighbours": {"Sr": "9 In at 3.43 to 3.78 Å, 4 Pd at 3.51 Å and 2 Sr at 3.87 Å", "Pd": "6 In (2 at 2.69, 2 at 2.76 and 2 at 2.90 Å), 2 Pd at 2.93 Å and 2 Sr at 3.51 Å", "In1": "4 Pd at 2.76 Å, 4 In (2 at 2.92 and 2 at 2.97 Å) and 1 Sr at 3.43 Å", "In2": "4 Pd (2 at 2.69 and 2 at 2.90 Å), 3 In (1 at 2.92 and 2 at 3.32 Å) and 4 Sr (2 at 3.57, 1 at 3.58 and 1 at 3.78 Å) [1 more In at 3.77 Å]"}, "lowest_mixture_of_other_formulas": [{"formula": "SrPdIn2", "space_group": "Cmcm", "share_of_atoms": 0.556, "formation_energy_eV_per_atom": -0.697, "structure_is_from": "the Materials Project"}, {"formula": "Pd2In3", "space_group": "P-3m1", "share_of_atoms": 0.278, "formation_energy_eV_per_atom": -0.556, "structure_is_from": "the Materials Project"}, {"formula": "SrPd3In2", "space_group": "P6mm", "share_of_atoms": 0.167, "formation_energy_eV_per_atom": -0.719, "structure_is_from": "our own calculations"}], "energy_above_that_mixture_meV_per_atom": 48}, "structure": {"cell": {"a": 10.512, "b": 8.931, "c": 5.867}, "sites": [["Sr", "4c", 0, 0.1416, 0.25], ["Pd", "8e", 0.2783, 0, 0], ["In", "4c", 0, 0.5254, 0.25], ["In", "8g", 0.1794, 0.7754, 0.25]], "relaxed_in": "r²SCAN", "before_relaxation": {"source": "a guess, made by putting other elements into a known structure and scaling its cell", "space_group": "Cmcm", "cell": {"a": 11.104, "b": 8.859, "c": 5.837}, "sites": [["Sr", "4c", 0, 0.1487, 0.25], ["Pd", "8e", 0.2901, 0, 0], ["In", "4c", 0, 0.5475, 0.25], ["In", "8g", 0.1877, 0.7784, 0.25]]}}, "notes_on_the_results": {"notes": ["DFT reaches this structure both by itself and after a learned potential has taken the relaxation's first steps. No distortion of lower symmetry was looked for, except any that an order of spins or orbitals brings, so the crystal may be unstable against one.", "Another structure of this formula, one from Alexandria in space group C2/m, lies 10 meV per atom below the crystal. That structure has a formation energy of −0.624 eV per atom and 23.3 Å³ per atom, and is listed with 18 atoms in its primitive cell. On its own mesh of k-points, that structure's gap is zero in r²SCAN.", "No lower state came from starting with parallel or opposed spins."]}, "run_times": {"relaxation_and_ground_state": ["The learned potential PET-MAD, first guess at the structure, which DFT may not use (12 atoms): 13 s on 4 vCPUs (AMD EPYC).", "r²SCAN single point, 9 runs (12 atoms): from 9 s (36 k-points, spin-polarised) to 65 s (120 k-points, spin-polarised, light settings) on 4 vCPUs, summing to 5.1 min.", "r²SCAN single point, 4 runs: from 5 s (12 atoms, 120 k-points, spin-polarised, light settings) to 22 s (12 atoms, 336 k-points) on 16 vCPUs, summing to 60 s.", "r²SCAN relaxation (12 atoms, 180 k-points, 5 steps): 10 s on 16 vCPUs (AMD EPYC).", "r²SCAN relaxation (12 atoms, 54 k-points, 5 steps): 17 s on 4 vCPUs (Intel Xeon).", "r²SCAN single point with band energies (12 atoms, 180 k-points, bands at 154 k-points): 14 s on 16 vCPUs (Intel Xeon).", "Together these used 45 vCPU-minutes."]}}